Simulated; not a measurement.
{"formula": "YRhGa", "space_group": "Pnma", "property": "surface energy and work function", "of": {"face": "(1 0 0)", "termination": "Y, with Ga at 0.88 Å beneath it as cut"}, "method": {"name": "r²SCAN on a slab", "program": "dft", "known_error": "In our r²SCAN tests, work functions were 0.2 eV too low on average and up to 0.7 (37 faces of 16 crystals), and five elements' mean surface energies within 21% of measurement; compounds' are untested."}, "notes": ["The surface stress is rough: in our test on one face of a metal, it went from 0.8 to 1.9 N/m with the mesh and the thickness.", "The cut breaks 18.1 Y–Ga (3.11 to 3.21 Å), 12.0 Y–Rh (3.02 Å), 12.0 Y–Y (3.53 to 3.64 Å) and 6.0 Rh–Ga (2.63 Å) bonds per nm², for the two new faces together.", "The slab is bare and stoichiometric. A learned potential (PET-OMat) chose its cut and starting positions, from which r²SCAN relaxed it. A reconstruction may have been missed, and no other thickness was tried."], "caution": "The crystal's structure or ground state is in some doubt; see the notes after the results.", "values": {"surface_energy_J_per_m2": 1.46, "work_function_eV": 2.8, "tensile_surface_stress_averaged_over_directions_N_per_m": 1.8, "outer_atoms_move_out_from_slab_middle_A": {"Y": -0.17}}, "structure": {"cell": {"a": 6.802, "b": 4.309, "c": 7.71}, "sites": [["Y", "4c", 0.0264, 0.25, 0.1885], ["Rh", "4c", 0.2721, 0.25, 0.8903], ["Ga", "4c", 0.1553, 0.25, 0.5689]], "relaxed_in": "r²SCAN", "starting_structure": "a calculated one from the Materials Project", "slab": {"atoms": 24, "thickness_A": 13.6, "surface_cell": {"a": 4.31, "b": 7.71, "gamma": 90.0}}}, "ground_state": {"method": "r²SCAN", "program": "dft", "energy_above_hull_meV_per_atom": 0, "magnetic_order": "none"}, "notes_on_the_results": {"notes": ["The remaining notes are on the crystal's structure and ground state.", "Learned potentials relaxed some other structures of this formula and put them higher, and DFT didn't calculate them, so one may still be lower."]}, "run_times": {"this_property": ["The learned potential PET-OMat, first guess at the structure, which DFT may not use (12 atoms): 7 s on 4 vCPUs (AMD EPYC).", "The learned potential PET-OMat, screening and relaxations of candidate slabs, 3 runs (at most 112 atoms): from 38 s (1 face) to 4.5 min (13 faces) on 16 vCPUs, summing to 5.8 min.", "r²SCAN relaxation in a fixed cell (36 atoms, 36 k-points, cell with vacuum, 6 steps): 5 s on one H100 GPU.", "r²SCAN single point, 2 runs: 70 s (12 atoms, 1,040 k-points) and 7.0 min (36 atoms, 78 k-points, cell with vacuum) on 4 vCPUs (Intel Xeon).", "r²SCAN single point (12 atoms, 1,014 k-points): 17 s on 16 vCPUs (AMD EPYC).", "r²SCAN relaxation in a fixed cell, 3 runs (24 atoms, cell with vacuum): from 35 s (45 k-points, 5 steps) to 77 s (54 k-points, 5 steps) on 16 vCPUs (Intel Xeon), summing to 2.8 min.", "r²SCAN single point, 4 runs: from 14 s (12 atoms, 936 k-points) to 37 s (24 atoms, 104 k-points, cell with vacuum) on 16 vCPUs, summing to 94 s.", "Together these used 3.3 vCPU-hours and 5 s of an H100.", "These runs were for 4 cuts of its faces together."]}}